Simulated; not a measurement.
{"formula": "Sc6O2N", "space_group": "R-3", "property": "plasma frequency and Fermi velocity", "method": {"name": "r²SCAN", "program": "The DFT code and BoltzTraP2 26.3.1", "known_error": "In our tests on 28 metals, its plasma frequencies missed the measured ones by 13% in the median and were mostly too high, most of all in the magnets Fe and FeSn, at 1.7 and 2.6 times the measured."}, "notes": ["BoltzTraP2 interpolated the bands from 294 irreducible k-points. The sums over the Fermi surface are at 300 K, without spin–orbit coupling. The plasma frequency is Drude's, unscreened. All electrons are taken to have one mean free path λ, which isn't calculated. Correlations that make electrons heavier are left out.", "These are the figures of the magnetic order that is given, and can change much with that order."], "caution": "The crystal's structure or ground state is in some doubt; see the notes after the results.", "structure": {"cell": {"a": 5.559, "c": 15.983}, "sites": [["Sc", "18f", 0.0098, 0.3555, 0.5837], ["O", "6c", 0, 0, 0.1726], ["N", "3a", 0, 0, 0]], "relaxed_in": "r²SCAN", "starting_structure": "a calculated one from the Alexandria database"}, "values": {"plasma_frequency_eV": 1.62, "rms_fermi_velocity_1e5_m_per_s": 1.91, "resistivity_times_mean_free_path_1e-16_ohm_m2": 37.4, "lowest_plasma_frequency_eV": 1.36, "highest_plasma_frequency_eV": 1.74, "resistivity_times_mean_free_path_along_best_axis_1e-16_ohm_m2": 32.3, "resistivity_times_mean_free_path_along_worst_axis_1e-16_ohm_m2": 54.4}, "ground_state": {"method": "r²SCAN", "program": "dft", "energy_above_hull_meV_per_atom": 101, "magnetic_order": "antiferromagnetic"}, "notes_on_the_results": {"notes": ["The plasma frequency is 1.74 eV in the ab plane and 1.36 along c, with a root mean square of 1.62. On their own k-mesh, these sums have 0.43 states per eV and atom at the Fermi level.", "The resistivity times λ is 32.3 × 10⁻¹⁶ Ω m² in the ab plane and 54.4 along c, with a harmonic mean of 37.4.", "The remaining notes are on the crystal's structure and ground state.", "Only some starts reach its moments, and DFT often gives such a metal moments that the real one lacks, so this one's may not be real."]}, "run_times": {"this_property": ["r²SCAN single point with band energies, 3 runs (9 atoms, 9×9×9 k-mesh, spin-polarised): from 45 s (bands at 320 k-points) to 81 s (bands at 294 k-points) on 16 vCPUs (Intel Xeon), summing to 2.9 min.", "BoltzTraP2, band interpolation and Boltzmann transport, 2 runs (9 atoms, 12 bands): 6 s (112 irreducible k-points) and 6 s (294 irreducible k-points) on 4 vCPUs (AMD EPYC).", "Together these used 47 vCPU-minutes."]}}